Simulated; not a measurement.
{"formula": "Lu2Mo3O12", "space_group": "Pbcn", "property": "point defect", "of": {"defect": "Ce on Lu's site"}, "method": {"name": "HSE06 supercell at one k-point, with the atoms held where r²SCAN left them after a search in PBEsol, and corrected for its size", "program": "VASP 6.6.1, with our DFT code for the band gap and the permittivities, and pydefect 0.10.1 for the correction", "known_error": "Levels of a 4f shell weren't checked against measurement, but in r²SCAN Eu's lay 1.1 and 2.9 eV nearer the valence band, in two crystals, than an empirical model of spectra puts them."}, "notes": ["Charges from +1 to −3 were calculated, in a supercell of 68 atoms whose images lie 9.9 Å apart. There, at one mean-value k-point, away from Γ, VASP relaxed 20 defect structures with PBEsol, and then, with r²SCAN, the best at each charge that the defect held. A relaxation stops, often at its first step in the second functional, once it is predicted to gain under 4 meV more in the first or 8 meV in the second, and that gain is counted. One that runs out of steps may have up to 50 meV left. The size correction (after Kumagai and Oba) uses a static permittivity of 6.7 to 7.3 by axis.", "VASP then ran HSE06 on four of the defect's structures and on the perfect cell, with the atoms held. Those are the states that were stable in r²SCAN or might become so, with any other spin that lay lowest in PBEsol but that neither of the two could hold, and the hybrid hasn't tested any other charge. The valence-band top is the perfect cell's highest level, moved by r²SCAN's step from its k-point to the true top, and the gap of 5.5 eV is HSE06's by our DFT code.", "The remaining notes are on the crystal's structure and ground state.", "In a wide-gap oxide of Ti, V, Nb, Ta, Mo or W, the gap in r²SCAN is typically 0 to 15% below the measured edge of absorption, by our tests."], "caution": "Some of these results are doubtful; see the notes after them.", "values": {"stable_charges": null, "transition_levels": null}, "structure": {"cell": {"a": 13.753, "b": 9.877, "c": 9.982}, "sites": [["Lu", "8d", 0.1183, 0.2492, 0.0338], ["Mo", "4c", 0, 0.974, 0.25], ["Mo", "8d", 0.1439, 0.3939, 0.383], ["O", "8d", 0.0312, 0.3221, 0.4268], ["O", "8d", 0.0602, 0.1286, 0.8682], ["O", "8d", 0.0858, 0.0778, 0.1684], ["O", "8d", 0.1399, 0.4298, 0.9102], ["O", "8d", 0.1668, 0.3616, 0.2122], ["O", "8d", 0.2364, 0.3216, 0.4826]], "relaxed_in": "r²SCAN", "starting_structure": "a calculated one from the Materials Project"}, "ground_state": {"method": "r²SCAN", "program": "our DFT code", "energy_above_hull_meV_per_atom": 0, "magnetic_order": "none"}, "notes_on_the_results": {"notes": ["Its levels in HSE06 aren't settled, since not every run finished soundly.", "Counting from the valence-band top, the study from r²SCAN's energies, in the same gap, has (+1/0) at 3.18 eV.", "These further numbers aren't settled. By HSE06's own states, at +1 and 0, (+1/0) lies 2.70 eV below the conduction-band bottom."]}, "run_times": {"this_property": ["Our DFT code, r²SCAN single point (68 atoms, 8 k-points): 43 s on 4 vCPUs (Intel Xeon 6975P-C).", "Our DFT code, HSE06 single point with band energies (68 atoms, 4 k-points, bands at 4 k-points): 17 min on 32 vCPUs (AMD EPYC).", "Our DFT code, r²SCAN single point with band energies (68 atoms, 3×3×3 k-mesh, bands at 4 k-points): 2.1 min on 4 vCPUs (Intel Xeon Platinum 8259CL).", "Our DFT code, r²SCAN DFPT Γ-point phonons, permittivity and Born charges with their ground state (68 atoms, 8 k-points, further k-points of its own for the field's response): 8.0 min on 16 vCPUs (AMD EPYC).", "pydefect, finite-size charge corrections, 24 runs: 1 to 3 s each on 4 vCPUs, summing to 50 s.", "Its runs, timed or not, include those on the perfect crystal, and the semilocal search for the defect's structures."]}}